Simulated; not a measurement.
{"formula": "BaMg(CO3)2", "space_group": "R-3", "property": "Bader charges", "method": {"name": "r²SCAN, with Bader's analysis of the density", "program": "our DFT code", "known_error": "In our tests on over 100 crystals, our DFT code's and VASP's mean charges of an element differed by 0.01 e in the median, and by about 0.3 e at most, in perchlorates, where our DFT code's match a calculation with all the electrons."}, "notes": ["A Bader charge is not an oxidation state: in a salt it's usually smaller, and in an alloy it also counts how the atoms share the space.", "Our own script averages the atoms' charges, and gives any maximum of the density on a bond between two like atoms of a non-metal or metalloid to those atoms.", "The remaining notes are on the crystal's structure and ground state.", "The gap in r²SCAN is typically 20 to 30% too narrow, by our tests."], "values": {"mean_charges_e": {"Ba": 1.69, "Mg": 1.79, "C": 2.38, "O": -1.37}, "mean_basin_volumes_Å3": {"Ba": 23.9, "Mg": 4.6, "C": 3.3, "O": 14.5}}, "structure": {"cell": {"a": 5.031, "c": 16.669}, "sites": [["Ba", "3a", 0, 0, 0], ["Mg", "3b", 0, 0, 0.5], ["C", "6c", 0, 0, 0.2395], ["O", "18f", 0.0408, 0.4908, 0.9083]], "relaxed_in": "r²SCAN", "starting_structure": "a calculated one from the Alexandria database"}, "ground_state": {"method": "r²SCAN", "program": "our DFT code", "energy_above_hull_meV_per_atom": 2, "magnetic_order": "none"}, "run_times": {"this_property": ["Our DFT code, r²SCAN single point with Bader charges (10 atoms, 320 k-points): 11 s on 4 vCPUs (AMD EPYC)."]}}